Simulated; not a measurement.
{"formula": "Hg3S2Cl2", "space_group": "I2_13", "property": "band gap under pressure", "method": {"name": "r²SCAN+rVV10, from cells of slightly less and more volume with the shape and atoms relaxed, at 0 K", "program": "dft", "known_error": "In our tests of r²SCAN on nine mostly stiff crystals without moments, the gap's dE/d ln V was on average 1.0 eV from the measured one and its dE/dP 7 meV per GPa, though a soft crystal's error per GPa can be many times that."}, "notes": ["The slopes leave out spin–orbit coupling, which can change them.", "The remaining notes are on the crystal's structure and ground state.", "The gap in r²SCAN+rVV10 is typically 20 to 30% too narrow, by our tests."], "caution": "Some of these results are doubtful; see the notes after them.", "values": {"gap_slope_with_pressure_meV_per_GPa": 9.3, "gap_slope_with_log_volume_eV": -0.28, "least_direct_gap_slope_with_log_volume_eV": -0.32, "hydrostatic_bulk_modulus_GPa": 30.5}, "structure": {"cell": {"a": 8.941}, "sites": [["Hg", "12b", 0.3032, 0, 0.25], ["S", "8a", 0.2681, 0.2681, 0.2681], ["Cl", "8a", 0.0131, 0.0131, 0.0131]], "relaxed_in": "r²SCAN+rVV10", "starting_structure": "a measured one from the Crystallography Open Database"}, "ground_state": {"method": "r²SCAN+rVV10", "program": "dft", "energy_above_hull_meV_per_atom": 0, "band_gap_eV": 2.43, "band_gap_with_spin_orbit_eV": 2.39, "magnetic_order": "none"}, "notes_on_the_results": {"notes": ["With 2% less and more volume (steps of 0.02 in ln V), and the shape and atoms relaxed, the pressure changes by +0.64 and −0.59 GPa, which is a bulk modulus of 30.5 GPa.", "The r²SCAN+rVV10 gap changes by +3 meV when squeezed and by −8 meV when stretched, so dE/d ln V is −0.28 eV and dE/dP is 9.3 meV per GPa. The two sides differ, so that slope is rough.", "The least direct gap changes by +4 meV when squeezed and by −8 meV when stretched, so its dE/d ln V is −0.32 eV and its dE/dP is 10.5 meV per GPa. The two sides differ, so that slope is rough.", "Its elastic constants didn't settle whether the structure is mechanically stable, and these results are for it with its symmetry kept.", "A slope of under 1 eV in the volume is within the method's error, so even its sign is unsure.", "The remaining notes are on the crystal's structure and ground state.", "Only estimates put some other structures of this formula higher, so one may still be lower. They rest on stored DFT results in the DFT code's r²SCAN, shifted by a fit to the scale of the DFT code's r²SCAN+rVV10. Only the shift depends on structures that a learned potential relaxed."]}, "run_times": {"this_property": ["r²SCAN+rVV10 relaxation in a fixed cell, 3 runs (14 atoms, 5×5×5 k-mesh): from 10 s (1 step) to 17 s (5 steps) on 16 vCPUs (AMD EPYC), summing to 42 s.", "r²SCAN+rVV10 single point with band energies, 3 runs (14 atoms, 3×3×3 k-mesh, bands at 9 k-points): 11 to 13 s each on 4 vCPUs (AMD EPYC), summing to 37 s.", "Together these used 14 vCPU-minutes."]}}